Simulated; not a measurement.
{"formula": "CeTiSbO6", "space_group": "P312", "property": "magnetic ground state among collinear orders", "method": {"name": "r²SCAN+U (U = 1 eV on Ce and 1.4 eV on Ti)", "program": "dft", "known_error": "On oxides and halides of Ce and uranium we have tested it on only two measured magnets, which are too few to give its error."}, "notes": ["The moments are spins alone, and a site's is that within a sphere whose radius is about 0.4 of its atom's shortest bond.", "The values with spin–orbit coupling rest on a further run, with no atom moved and the spins started along c. All the others leave it out. A small change in Ce's spin doesn't show that the coupling matters little.", "The electrons with a U may settle in several states, and this is the lowest that a search found in this cell. The moment on Ce is the spin alone, without the orbital moment, which opposes the spin and is usually larger.", "In our tests on UO₂, CeO₂ and CeF₃, the gap in r²SCAN+U was about 1 to 3 eV too narrow (against the measured gaps in Chen and Kaltsoyannis, J. Phys. Chem. C 126, 11426, 2022; Lukens et al., Chemical Science, 2023; and Itoh et al., Journal of Luminescence, 2009)."], "caution": "Some of these results are doubtful; see the notes after them.", "values": {"magnetic_order": "ferromagnetic", "kind_of_order_is_decided_in_this_method": false, "net_moment_μB_per_formula_unit": 1.0, "magnetisation_T": 0.096, "site_moments_μB": {"Ce": 0.96}, "with_spin_orbit": {"sizes_of_spin_moments_μB": {"Ce": 0.95}, "net_spin_moment_μB_per_formula_unit": 0.99}, "without_it_on_the_same_k_points": {"sizes_of_spin_moments_μB": {"Ce": 0.96}, "net_spin_moment_μB_per_formula_unit": 1.0}, "list_of_orders": [{"order": "spins opposed in all of the Ce–Ce pairs at 5.12 Å and none at 5.22 Å", "energy_meV_per_magnetic_atom": -0.1}, {"order": "spins opposed in half of the Ce–Ce pairs at 5.12 Å and 2/3 at 5.22 Å", "energy_meV_per_magnetic_atom": 0.0}, {"order": "spins opposed in none of the Ce–Ce pairs at 5.12 Å and 2/3 at 5.22 Å", "energy_meV_per_magnetic_atom": 0.0}, {"order": "parallel spins", "energy_meV_per_magnetic_atom": 0}]}, "structure": {"cell": {"a": 5.224, "c": 5.122}, "sites": [["Ce", "1a", 0, 0, 0], ["Ti", "1d", "1/3", "2/3", 0.5], ["Sb", "1f", "2/3", "1/3", 0.5], ["O", "6l", 0.0016, 0.3728, 0.2872]], "relaxed_in": "r²SCAN+U (U = 1 eV on Ce and 1.4 eV on Ti)", "starting_structure": "a guess, made by putting other elements into another crystal's structure, and relaxing or resizing it with learned potentials"}, "ground_state": {"method": "r²SCAN+U", "program": "dft", "energy_above_hull_meV_per_atom": 0}, "notes_on_the_results": {"notes": ["By their coarse meshes of k-points, the list's energies can be several meV off.", "The lowest orders that were compared lie within 1 meV per magnetic atom of each other, so in this method the crystal would order only below about 10 K, if at all, unless other pairs of spins couple more strongly.", "The magnetic order is undecided, since the lowest states are too close to rank with confidence. One of them has opposed spins and no net moment, and the values are for another.", "No state is clearly lower than this one, of those found from six collinear starts. The list's distances and energies, per Ce, are from rougher runs with fewer k-points, on the structure relaxed from parallel spins. With the full k-points, and relaxed only where that promised a gain, the best other state lies 0.1 meV per Ce lower. That is so slight that parallel spins are shown by convention. The list leaves out further states, from 0.0 up."]}}